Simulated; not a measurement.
{"formula": "BiPaS4", "space_group": "C2/m", "property": "band gap under pressure", "method": {"name": "r²SCAN+rVV10, from cells of slightly less and more volume with the shape and atoms relaxed, at 0 K", "program": "dft", "known_error": "In our tests of r²SCAN on nine mostly stiff crystals without moments, the gap's dE/d ln V was on average 1.0 eV from the measured one and its dE/dP 7 meV per GPa, though a soft crystal's error per GPa can be many times that."}, "notes": ["Its molecules, chains or layers are only weakly bound to one another, so the modulus, and any slope per GPa, is rough.", "The slopes leave out spin–orbit coupling, which can change them.", "The remaining notes are on the crystal's structure and ground state.", "Few compounds of Pa have been made, so a missing competing phase is likelier than usual.", "Without spin–orbit coupling, the gap in r²SCAN+rVV10 of a compound of Pb, Bi or Po can be far wider than the real one, as it is in PbTe and Bi₂Te₃.", "With spin–orbit coupling a gap in r²SCAN+rVV10 is usually too narrow, so it needn't be nearer the real one than the gap without."], "structure": {"cell": {"a": 13.56, "b": 4.058, "c": 6.947, "beta": 121.2}, "sites": [["Bi", "2a", 0, 0, 0], ["Pa", "2d", 0, 0.5, 0.5], ["S", "4i", 0.1224, 0, 0.773], ["S", "4i", 0.3763, 0, 0.6872]], "relaxed_in": "r²SCAN+rVV10", "starting_structure": "a calculated one from the Alexandria database"}, "values": {"gap_slope_with_pressure_meV_per_GPa": -68.5, "gap_slope_with_log_volume_eV": 1.57, "least_direct_gap_slope_with_log_volume_eV": 1.32, "hydrostatic_bulk_modulus_GPa": 22.9}, "ground_state": {"method": "r²SCAN+rVV10", "program": "dft", "energy_above_hull_meV_per_atom": 37, "band_gap_eV": 1.62, "band_gap_with_spin_orbit_eV": 1.45, "magnetic_order": "none"}, "notes_on_the_results": {"notes": ["With 2% less and more volume (steps of 0.02 in ln V), and the shape and atoms relaxed, the pressure changes by +0.51 and −0.41 GPa, which is a bulk modulus of 22.9 GPa. Each 1% of volume changes a by 0.62%, b by 0.09% and c by 0.11%, and the angles too.", "The r²SCAN+rVV10 gap changes by −31 meV when squeezed and by +32 meV when stretched, so dE/d ln V is 1.57 eV and dE/dP is −68.5 meV per GPa.", "The least direct gap changes by −26 meV when squeezed and by +27 meV when stretched, so its dE/d ln V is 1.32 eV and its dE/dP is −57.4 meV per GPa."]}, "run_times": {"this_property": ["r²SCAN+rVV10 relaxation in a fixed cell, 9 runs (6 atoms, 240 k-points): from 4 s (1 step) to 19 s (4 steps) on 16 vCPUs, summing to 1.7 min.", "r²SCAN+rVV10 single point with band energies, 3 runs (6 atoms, 60 k-points): from 12 s (bands at 64 k-points) to 15 s (bands at 63 k-points) on 4 vCPUs (Intel Xeon), summing to 41 s.", "Together these used 30 vCPU-minutes."]}}